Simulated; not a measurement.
{"film": "Ru", "face": "Ru(10-11)", "precursor": "RuCp2", "co_reactants": ["O3"], "abbreviations": {"CpH": "cyclopentadiene, C5H6", "Cp": "cyclopentadienyl, C5H5"}, "about": "A calculated cycle of thermal atomic layer deposition (ALD), in growth on one face of the film itself, so it says nothing of nucleation on another material. Its values are calculated, and use a measurement only where they say so. The precursor and the process may never have been tried, and volatility wasn't calculated. * marks an adsorbed species, (g) a gas and (s) a solid. Formulas show which atoms are joined, and no multiple bonds.", "caveat": "In rev-vdW-DF2's tests of this slab with Cl, CO and an adatom, a finer k-mesh than the energies' moved an energy of adsorption by up to 0.02 eV (1.0%), a wider cell (where the site was the same) by 0.008 eV (0.4%), and more held layers by 0.09 eV (4.8%), where the percentages are of those energies' mean size.", "series": ["Thermal ALD on Ru(10-11) with O3, in which the metal's precursor changes", "Thermal ALD on Ru(10-11) from RuCp2, in which the co-reactant changes", "Thermal ALD from RuCp2 and O3, in which the film or its face changes"], "conditions": "RuCp2 at 10 Pa for 2 s, then O3 at 100 Pa for 10 s, each followed by 5 s in vacuum.", "method": {"slab": "The slab was cut from the crystal at rev-vdW-DF2's lattice (a = 2.711, c = 4.276 Å), and is 6.5 Å thick, with its lowest 50% of atoms held. In rev-vdW-DF2 its surface energy is 10% above that of the lowest face that was tried, (0001).", "dft": "Plane-wave PAW DFT in our DFT code. Each adsorbed fragment and each step was calculated alone on a slab about 11 to 14 Å wide. Learned potentials proposed poses and paths, and rev-vdW-DF2 gave the structures and the adsorbates' harmonic vibrations. r²SCAN+rVV10, optB88-vdW and RPBE are single points on those. optB88-vdW is close kin to rev-vdW-DF2, so their agreement shows little. RPBE has no dispersion, and can leave a molecule unbound on those structures, which acts as a false barrier to its landing, so its kinetics means little for bulky precursors.", "network": "The steps were listed by rule: the loss of each ligand, the scissions of small fragments, chosen transfers of H and of ligands, and the ways to volatile products. A step outside that list may be faster. A metal complex or silane that any of our cycles doses is taken only in the pose in which it lands, even where a step makes it on the face. Some have a form that is lower by 0.2 to about 2 eV, so such a step can be far too slow. A larger ligand breaks down only by the one or two routes that a rough search with the learned potential PET-MAD found easiest, and takes H in one order. That choice matters: for one Ru precursor, adding other cycles' carbon fragments cut the growth 7 to 600 times, and the precursor's own deposition thousands of times.", "rates": "Harmonic transition-state theory, on the adsorbates' own modes less a saddle's lowest, with those under 50 cm⁻¹ raised to that, and ideal gases with their full entropy. There's no tunnelling, and equivalent paths count once. Diffusion and a molecule's landing in its adsorbed state are assumed to have no barrier. An atom joins or leaves a solid, with no barrier, as a bare adatom. On a flat face a lone one usually lies well above the solid, so the last ligand may leave more easily at a real step or island. A metal atom can also do so with one of the face's O, as at a kink, and in a further run with one halogen. Either can give etching, which may or may not be real. Where DFT's layers of a compound film's own elements, or of Al or Zn, gather into islands, atoms also pass straight between those and the solids, which can speed etching as well as growth, though a step's values are a lone adatom's. Other atoms first have to leave theirs.", "simulation": "Our own mean-field rate equations, with 15 sites a nm² and nothing fitted to measurements, ran from the clean face for up to 100 cycles. Residues can go on building up for thousands, so even a growth that isn't marked as still changing may later fall, or stop. By-products never return, one with a metal, Si or B but no C or H leaves no faster than its vapour pressure in that functional allows (where it isn't also a reactant, and the calculated solids and 100 Pa of O2 can make it up; RPBE's is often many powers of ten above the others', and can give false etching), and the face keeps its structure. In a cycle, residues stay on top and block the face, and a solid that their chemical potentials favour is only noted. The precursor was also run by itself, on the steps that all its cycles on this face share, and once more with its metal's carbides, nitrides, oxides and phosphides free to grow and one atomic layer of the film within reach. Any carbon of its own can also become graphite, with no barrier, in a third such run, and in no other. In those three its own O, and its N except on a nitride, are crowded as its other fragments are. No other solid has a surface of its own, so the model can miss the growth of an oxide that ends a real window. The cycles ended sooner only where they repeated exactly, or were very slow to integrate. Any others are marked as still changing if their deposit varied by over 5% plus 0.005 atoms a nm² in the last 30, unless they swing. A swing's mean can depend on the time steps. Bare foreign adatoms that are under 1e-20 a site name no solid, unless the face also holds islands of them, or bare carbon chains.", "crowding": "A fragment's binding weakens as in DFT's layers of it, or of one with the same two or more atoms other than H, and steeply beyond the densest, which a small cell can make too sharp for a large ligand. Any other, and NH3, is raised by the layer's spreading pressure times its van der Waals footprint, and if it's volatile by at most its binding. Any attraction in DFT's layers is left out, unless single atoms gather into islands. A gas with a calculated vapour pressure counts as volatile above 1e-4 Pa, a sharp switch that can itself start or stop the growth. Only this cycle's own layers lend their curves, so another cycle on this face may crowd the same fragment differently. A molecule that may lie on top of the layer takes almost no room, so one that evaporates slowly can pile up past a layer. A metal complex's saddle is raised as its reactants are, and any other by the mean of its two sides. There are no hydrogen bonds between unlike species, so NH3 and H2O are hindered too much. In 5678 of our rev-vdW-DF2 calculations of a fragment or a saddle in a layer of another, made after this rule was chosen, the mean rise was 0.52 eV, and 0.80 eV by this rule, whose mean error was 0.50 eV (77% of the rises' mean size). 40% of those layers were of O, CO, Cl or F, and 75% on pure metals. A full layer can jam, since a step's products need their whole size in it, which can give a false lack of growth. Growth can be very sensitive to those sizes: making one residue 7% smaller cut one cycle's a hundredfold, and giving fragments that differ only in H their own sizes, in place of one, moved some onsets by over 200 K, in several functionals alike. The model also assumes that H crowds only H, that bare metal atoms crowd only each other, that a co-reactant's own O, N, halogen, Si, B, Al or Zn species crowd only each other (but for O beside a halide or oxide precursor), and that all the rest crowd each other. In DFT's layers those groups do crowd each other. The assumption stands in for a real layer's defects and for reactions on top of it, so the groups' amounts can add up to more than a real face holds. One further run has a single group. Where a layer was calculated in two cells, and its lone fragment binds more strongly in the wider one than in the narrower, that gain is left out, as is any smaller repulsion. Here an adsorbed metal atom with two or more O and nothing else is crowded as those O are, since by its footprint it would take the place of a layer of O. DFT's few cells of such oxides among O crowd them less than that, so their escape may be underestimated."}, "checks_against_measurements": ["This model missed our pass mark against published processes (70% of each outcome right, and temperatures within 50 K, better than guessing their median and 75% in order). So did an earlier version, whose cases guided its changes. It ran at its own doses, on flat faces, and is fitted to no case, but wasn't built blind to any. Growth counted, self-limited or not, at any temperature that the paper tried, unless one foreign solid stayed favoured. The figures are rev-vdW-DF2's. Its new cases are too few for a pass. Of 6 processes that grew the metal, it grew it in 3, but all of those are just old cases with one more dose. In 6 that grew an oxide or a nitride, it grew no metal, but nothing else either. For 7 precursors, its temperatures of decomposition were a mean 219 K from the published ones (42% of the absolute temperature; +162 K with its sign), or 120 K (23%; +40 K) if their carbon can become graphite, against 85 K for guessing their median. Many of the published ones are only upper bounds, and one is disputed. On the old cases, which are no test of the changes, it grew the metal in 19 of the 24 that did (RPBE in 4, and rev-vdW-DF2 in 2 if every adsorbate crowds every other), and wrongly in 3 of the 11 that didn't. It was off by 78 K (16%; +58 K) in 18 lowest reported temperatures of growth, against 47 K for guessing, and by 267 K (50%; +255 K) in 8 of decomposition, or 126 K (24%; +37 K) with graphite, against 86 K. Temperatures outside 50 to 650 °C count as those ends, and without graphite 9 of the 15 precursors didn't decompose below 650 °C. Most of the processes that grew the metal burn the ligands of Ru, Rh or Ir, and none confirms the model's growth from a chloride, or of a silicide or an aluminide.", "The model also missed our pass mark on published processes for Co, Cu, Ni, Pt, W and four nitrides, with no silicide or aluminide among them. They were listed beforehand, but the model was then changed after runs on closely related cycles, and a few weren't calculated. In rev-vdW-DF2 it grew the metal in 13 of 15 that did (7 if every adsorbate crowds every other, and 4 in RPBE), though two of those were only a Cu precursor's own decomposition. The count stayed at 13 until more of nitrogen's steps were added, which made it 14, but that came after these results had been seen, so the gain is no test. It grew the metal in just 2 of 12 more that had been set aside as poorer tests. It grew a conducting nitride in 2 of 10 that did, and only from 450 °C. Of 28 that gave an oxide, another nitride or nothing, it wrongly grew the conductor in 11 (4 with that crowding), and nothing in 14. With O₂ or O₃ as the only co-reactant, all 12 processes of Co, Cu, Ni and W really gave oxides, but it gave the metal in 7. It was off by a mean 122 K (23% of the absolute temperature; +89 K with its sign) in 11 lowest reported temperatures of growth, most of all on the nitrides, against 79 K for guessing their median. In 11 temperatures of decomposition, many only bounds and none on Cu or Ni, it was off by 264 K (51%; +264 K), or 135 K (26%; +84 K) with graphite, against 66 K. Those figures count as 650 °C the 2 that didn't grow below that, and the 7 that didn't decompose (1 with graphite).", "Against the tabulated enthalpies of 26 whole reactions of 12 precursors (halides, carbonyls and RuO₄), for each molecule of precursor, the mean absolute error was 1.57 eV (47% of the mean size) in rev-vdW-DF2, 1.59 (47%) in r²SCAN+rVV10, 1.94 (57%) in optB88-vdW and 1.76 (52%) in RPBE. Every one was too far uphill in every method, so the methods' spread doesn't show this error. VASP repeated three of them in all but RPBE, and was a further 0.05 to 0.36 eV uphill (2% to 13% of the error). In rev-vdW-DF2, 93 differences between them of over 0.3 eV (5.1 on average) were 15% off, and 95% had the right sign. So rev-vdW-DF2 missed our pass mark (0.5 eV and 15%). For 3 that burn two precursors' ligands, the mean absolute error was 5.53 eV (8.9% of the mean size) in rev-vdW-DF2, 4.46 (7.1%) in r²SCAN+rVV10, 5.67 (9.1%) in optB88-vdW and 4.88 (7.8%) in RPBE. So rev-vdW-DF2 missed our pass mark (the same).", "Against 15 barriers of small molecules on Ru, Rh, Ir and NiAl, derived from measurements (three are those of functionals that match molecular beams, one of them RPBE), the mean absolute error was 0.41 eV (46% of the mean size) in rev-vdW-DF2, 0.50 (55%) in r²SCAN+rVV10, 0.35 (39%) in optB88-vdW and 0.16 (18%) in RPBE. On average rev-vdW-DF2 put the 7 from the gas 0.56 eV (77%) too low, the 5 splittings on the surface 0.29 eV (31%) too low and the 3 recombinations 0.28 eV (22%) too high. In rev-vdW-DF2, 29 differences between them of over 0.2 eV (0.87 on average) were 58% off, and 86% had the right sign. So rev-vdW-DF2 missed our pass mark (0.2 eV and 25%, with differences under 50% off and 85% right in sign). RPBE met it. Trends between faces are barely tested. No measured case had a halogen, a precursor or a large ligand, or was on Mo or a silicide.", "Against 9 binding energies of H, O and small molecules on Ru, Rh and Ir, derived from measurements, the mean absolute error was 0.33 eV (29% of the mean size) in rev-vdW-DF2, 0.49 (43%) in r²SCAN+rVV10, 0.33 (29%) in optB88-vdW and 0.29 (25%) in RPBE. In rev-vdW-DF2, all of them were too strong. RPBE's error is mostly that of NH₃ and two alkanes, which it binds too weakly or not at all. In rev-vdW-DF2, 7 differences between them of over 0.2 eV (0.61 on average) were 25% off, and 100% had the right sign. So rev-vdW-DF2 missed our pass mark (0.2 eV and 25%, with differences under 50% off and 85% right in sign). Trends between faces are barely tested. No measured case had a halogen, a precursor or a large ligand, or was on Mo or a compound."], "this_network": {"fragments": 82, "steps": {"with a saddle": 136, "with no saddle on their lowest proposed path": 3, "with an estimated top": 5}, "layers": 12}, "how_steps_are_given": "Each functional's list is the reaction energy and the barrier (electronic, in eV), and log10 of the rate constant per second at 200, 300 and 400 °C. All are for the bare face, and count from reactants that lie apart, so crowding changes them. A rate is the constant times each reactant's coverage, and a landing's is for one site at its dose's pressure. The bonds and the prefactor are rev-vdW-DF2's, and the prefactor goes with the electronic barrier at 300 °C. The lists of fastest steps rank only scissions, chosen transfers and desorption, and not additions or most other reverse steps, which may be faster.", "cycle": {"simulation": "rev-vdW-DF2's at 325 °C", "outcome": "self-limited growth", "its last cycle's balance for each Ru atom, to two figures, without traces but with side reactions, which an endless supply of gas can make huge": "RuCp2(g) + 7.4e+06 O3(g) → Ru(s) + 9.4 CO2(g) + 0.64 CO(g) + 2.5 H2(g) + 1.1e+07 O2(g) + 2.5 H2O(g)", "route": "One closed route along that cycle's net flows, for one unit of Ru. Others run beside it, so its net reaction needn't be the balance.", "net": {"reaction": "RuCp2(g) + 15/2 O3(g) → Ru(s) + 10 CO2(g) + 5/2 H2(g) + 5/2 H2O(g)", "electronic energy, and free energy at 200, 300 and 400 °C with each gas at 1 bar, in eV": {"rev-vdW-DF2": [-56.53, -60.71, -61.57, -62.43], "r²SCAN+rVV10": [-59.52, -63.7, -64.57, -65.43], "optB88-vdW": [-57.13, -61.31, -62.18, -63.04], "RPBE": [-57.0, -61.19, -62.05, -62.91]}, "agreement": "The functionals agree on the sign at 300 °C, where they differ by up to 3.00 eV, or 5% of its mean size.", "by_other_methods": {"about": "Enthalpy at 298 K, partly from measurement. The gases and the solid's free atoms are in each method, in Gaussians, with rev-vdW-DF2's vibrations. The atoms condense by their elements' measured enthalpies of sublimation (CRC Handbook, 2000), and a compound forms from its elements in rev-vdW-DF2. It has no spin–orbit coupling, whose lowering of a heavy atom would put deposition further downhill. No rate or simulation uses it. Against the tabulated enthalpies of 12 reductions of gaseous halides and oxides by H₂, the mean absolute error was 0.46 eV (20% of the mean size) in ωB97M-V, 0.55 (23%) in ωB97M(2) and 0.35 (15%) in CCSD(T). So ωB97M-V missed our pass mark (0.5 eV and 15%). On the 26 reactions by which the slabs' methods were checked, the mean absolute error was 0.72 eV (21% of the mean size) in ωB97M-V, 0.85 (25%) in ωB97M(2) and 0.32 (9.4%) in CCSD(T). On the 3 that burn ligands, the mean absolute error was 1.68 eV (2.7% of the mean size) in ωB97M-V, 1.68 (2.7%) in ωB97M(2) and 0.32 (2.1%) in CCSD(T) (on the 1 that gave a value). No scored case had Rh or Ir.", "enthalpy_at_25_°C_eV": {"CCSD(T)": -60.75, "ωB97M-V": -62.7, "ωB97M(2)": -62.07}}}, "doses": [{"dose": "RuCp2", "sum": "RuCp2(g) → Ru(s) + 5/2 CCHCHC* + 5/2 H2(g)", "steps": [{"step": "RuCp2(g) → RuCp2*", "rev-vdW-DF2": [-1.32, 0.0, 3.7, 3.7, 3.6], "r²SCAN+rVV10": [-1.63, 0.0, 3.7, 3.7, 3.6], "optB88-vdW": [-1.25, 0.0, 3.7, 3.7, 3.6], "RPBE": [0.31, 0.31, -3.1, -2.4, -1.9]}, {"step": "RuCp2* → Ru(cyclo[CCHCHCHCH])(Cp)* + H*", "rev-vdW-DF2": [-3.0, 0.38, 10.4, 10.9, 11.2], "r²SCAN+rVV10": [-3.18, 0.38, 10.5, 10.9, 11.2], "optB88-vdW": [-2.92, 0.46, 9.6, 10.2, 10.6], "RPBE": [-2.24, 0.53, 8.9, 9.6, 10.1], "bonds_at_the_saddle": "C–H 1.55 Å", "log10_prefactor": 14.2}, {"step": "Ru(cyclo[CCHCHCHCH])(Cp)* → Ru(Cp)* + cyclo[CCHCHCHCH]*", "rev-vdW-DF2": [-0.05, 0.61, 7.0, 8.0, 8.7], "r²SCAN+rVV10": [-0.06, 0.65, 6.6, 7.7, 8.4], "optB88-vdW": [-0.01, 0.65, 6.5, 7.6, 8.4], "RPBE": [-0.11, 0.68, 6.2, 7.4, 8.2], "bonds_at_the_saddle": "Ru–C 2.63 Å", "log10_prefactor": 13.3}, {"step": "Ru(Cp)* → Ru* + (Cp)*", "note": "Its top is the highest of several saddles.", "rev-vdW-DF2": [-0.21, 4.6, 5.9, 6.8], "r²SCAN+rVV10": [-0.23, 4.7, 5.9, 6.8], "optB88-vdW": [-0.03, 3.7, 5.1, 6.1], "RPBE": [0.5, 1.37, -2.0, 0.4, 2.1], "bonds_at_the_saddle": "Ru–C 2.92 Å", "log10_prefactor": 12.4}, {"step": "(Cp)* → cyclo[CCHCHCHCH]* + H*", "rev-vdW-DF2": [0.01, 0.65, 7.5, 8.5, 9.2], "r²SCAN+rVV10": [-0.04, 0.68, 7.2, 8.2, 9.0], "optB88-vdW": [0.06, 0.69, 7.1, 8.1, 8.9], "RPBE": [0.04, 0.68, 7.2, 8.2, 9.0], "bonds_at_the_saddle": "C–H 1.65 Å", "log10_prefactor": 14.2}, {"step": "cyclo[CCHCHCHCH]* → CHCHCHCCH*", "times": "2", "rev-vdW-DF2": [-0.46, 0.46, 8.4, 9.3, 9.8], "r²SCAN+rVV10": [-0.54, 0.48, 8.2, 9.1, 9.7], "optB88-vdW": [-0.4, 0.49, 8.1, 9.0, 9.6], "RPBE": [-0.42, 0.47, 8.4, 9.2, 9.8], "bonds_at_the_saddle": "C–C 1.89 Å", "log10_prefactor": 13.3}, {"step": "CHCHCHCCH* → CHCCHCHC* + H*", "times": "2", "rev-vdW-DF2": [-0.4, 0.37, 10.4, 10.9, 11.3], "r²SCAN+rVV10": [-0.46, 0.38, 10.2, 10.8, 11.2], "optB88-vdW": [-0.36, 0.38, 10.2, 10.8, 11.2], "RPBE": [-0.41, 0.36, 10.4, 11.0, 11.4], "bonds_at_the_saddle": "C–H 1.61 Å", "log10_prefactor": 14.2}, {"step": "CHCCHCHC* → CCHCHC* + CH*", "times": "2", "rev-vdW-DF2": [-1.01, 0.57, 7.2, 8.2, 9.0], "r²SCAN+rVV10": [-1.15, 0.56, 7.3, 8.3, 9.0], "optB88-vdW": [-0.9, 0.65, 6.3, 7.5, 8.3], "RPBE": [-0.92, 0.62, 6.7, 7.8, 8.5], "bonds_at_the_saddle": "C–C 1.89 Å", "log10_prefactor": 13.2}, {"step": "CH* → C* + H*", "rev-vdW-DF2": [-0.12, 0.9, 5.1, 6.6, 7.6], "r²SCAN+rVV10": [-0.23, 0.88, 5.3, 6.8, 7.8], "optB88-vdW": [-0.03, 1.01, 4.0, 5.7, 6.8], "RPBE": [-0.03, 0.97, 4.4, 6.0, 7.1], "bonds_at_the_saddle": "C–H 1.47 Å", "log10_prefactor": 14.5}, {"step": "CH* + C* → CHC*", "rev-vdW-DF2": [1.05, 1.58, -3.8, -0.8, 1.3], "r²SCAN+rVV10": [1.2, 1.72, -5.2, -2.0, 0.2], "optB88-vdW": [0.97, 1.55, -3.5, -0.6, 1.4], "RPBE": [0.96, 1.52, -3.1, -0.3, 1.7], "bonds_at_the_saddle": "C–C 1.92 Å", "log10_prefactor": 13.1}, {"step": "2 CHC* → CCHCHC*", "times": "1/2", "rev-vdW-DF2": [-0.2, 1.27, -0.8, 1.6, 3.3], "r²SCAN+rVV10": [-0.11, 1.41, -2.3, 0.4, 2.2], "optB88-vdW": [-0.28, 1.22, -0.3, 2.0, 3.6], "RPBE": [-0.21, 1.32, -1.3, 1.1, 2.9], "bonds_at_the_saddle": "C–C 2.02 Å", "log10_prefactor": 12.8}, {"step": "2 H* → H2*, with no saddle by assumption", "times": "5/2", "note": "Many starts of H2* fell apart as they relaxed on the learned potential PET-MAD, so the simulation lets it split and rejoin with no saddle, beside any path that has one. DFT didn't test that.", "reaction_energy_eV": {"rev-vdW-DF2": 0.81, "r²SCAN+rVV10": 0.92}}, {"step": "H2* → H2(g)", "times": "5/2", "rev-vdW-DF2": [0.53, 0.53, 9.0, 9.9, 10.5], "r²SCAN+rVV10": [0.68, 0.68, 7.4, 8.6, 9.4], "optB88-vdW": [0.47, 0.47, 9.6, 10.4, 10.9], "RPBE": [0.32, 0.32, 11.3, 11.8, 12.1], "log10_prefactor": 14.6}, {"step": "Ru* → Ru(s)", "reaction_energy_eV": {"rev-vdW-DF2": -0.82, "r²SCAN+rVV10": -0.86, "optB88-vdW": -0.75, "RPBE": -0.7}}]}, {"dose": "O3", "sum": "5/2 CCHCHC* + 15/2 O3(g) → 10 CO2(g) + 5/2 H2O(g)", "steps": [{"step": "CCHCHC* → 2 CHC*", "times": "5/2", "rev-vdW-DF2": [0.2, 1.47, -1.1, 1.5, 3.4], "r²SCAN+rVV10": [0.11, 1.52, -1.6, 1.1, 3.0], "optB88-vdW": [0.28, 1.5, -1.4, 1.2, 3.1], "RPBE": [0.21, 1.53, -1.7, 1.0, 2.9], "bonds_at_the_saddle": "C–C 2.02 Å", "log10_prefactor": 14.5}, {"step": "O3(g) → 3 O*", "times": "15/2", "note": "No minimum was found for O3*, whose pieces stand for it.", "rev-vdW-DF2": [-10.74, 0.0, 5.1, 5.0, 5.0], "r²SCAN+rVV10": [-11.52, 0.0, 5.1, 5.0, 5.0], "optB88-vdW": [-10.78, 0.0, 5.1, 5.0, 5.0], "RPBE": [-9.54, 0.0, 5.1, 5.0, 5.0]}, {"step": "CHC* + O* → CHCO*", "times": "5", "rev-vdW-DF2": [0.94, 1.72, -5.5, -2.3, -0.1], "r²SCAN+rVV10": [0.98, 1.86, -7.0, -3.6, -1.1], "optB88-vdW": [0.91, 1.64, -4.6, -1.6, 0.6], "RPBE": [0.93, 1.72, -5.6, -2.4, -0.1], "bonds_at_the_saddle": "C–O 1.89 Å", "log10_prefactor": 12.8}, {"step": "CHCO* → CO* + CH*", "times": "5", "rev-vdW-DF2": [-1.21, 0.44, 8.9, 9.8, 10.3], "r²SCAN+rVV10": [-1.23, 0.53, 8.0, 9.0, 9.6], "optB88-vdW": [-1.2, 0.41, 9.2, 10.0, 10.5], "RPBE": [-1.37, 0.18, 11.7, 12.1, 12.3], "bonds_at_the_saddle": "C–C 1.73 Å", "log10_prefactor": 13.6}, {"step": "CH* + O* → HCO*", "times": "5", "rev-vdW-DF2": [1.33, 1.9, -7.3, -3.7, -1.2], "r²SCAN+rVV10": [1.44, 2.04, -8.8, -5.0, -2.3], "optB88-vdW": [1.26, 1.81, -6.4, -3.0, -0.6], "RPBE": [1.3, 1.89, -7.3, -3.7, -1.2], "bonds_at_the_saddle": "C–O 1.90 Å", "log10_prefactor": 12.9}, {"step": "HCO* → CO* + H*", "times": "5", "rev-vdW-DF2": [-0.67, 0.53, 9.0, 9.8, 10.4], "r²SCAN+rVV10": [-0.71, 0.48, 9.5, 10.3, 10.8], "optB88-vdW": [-0.6, 0.59, 8.3, 9.2, 9.9], "RPBE": [-0.81, 0.52, 9.1, 9.9, 10.5], "bonds_at_the_saddle": "C–H 1.49 Å", "log10_prefactor": 14.5}, {"step": "CO* + O* → CO2*", "times": "10", "rev-vdW-DF2": [1.28, 1.52, -3.3, -0.5, 1.5], "r²SCAN+rVV10": [1.24, 1.58, -4.0, -1.0, 1.0], "optB88-vdW": [1.27, 1.46, -2.7, 0.1, 2.0], "RPBE": [1.4, 1.51, -3.2, -0.4, 1.6], "bonds_at_the_saddle": "C–O 1.68 Å", "log10_prefactor": 12.9}, {"step": "CO2* → CO2(g)", "times": "10", "rev-vdW-DF2": [0.86, 0.86, 7.4, 9.0, 10.1], "r²SCAN+rVV10": [1.14, 1.14, 4.4, 6.5, 8.0], "optB88-vdW": [0.79, 0.79, 8.1, 9.6, 10.6], "RPBE": [-0.15, 0.0, 13.0, 13.1, 13.1], "log10_prefactor": 16.5}, {"step": "H* + O* → OH*", "times": "5", "rev-vdW-DF2": [0.59, 1.33, -0.3, 2.1, 3.8], "r²SCAN+rVV10": [0.61, 1.43, -1.4, 1.2, 3.0], "optB88-vdW": [0.55, 1.32, -0.2, 2.1, 3.8], "RPBE": [0.6, 1.34, -0.4, 2.0, 3.7], "bonds_at_the_saddle": "O–H 1.35 Å", "log10_prefactor": 13.8}, {"step": "2 OH* → H2O* + O*", "times": "5/2", "rev-vdW-DF2": [0.23, 0.61, 6.4, 7.5, 8.3], "r²SCAN+rVV10": [0.36, 0.72, 5.2, 6.5, 7.4], "optB88-vdW": [0.21, 0.56, 6.9, 7.9, 8.6], "RPBE": [-0.07, 0.46, 8.0, 8.8, 9.4], "bonds_at_the_saddle": "O–H 1.05 Å, H–O 1.48 Å", "log10_prefactor": 12.8}, {"step": "H2O* → H2O(g)", "times": "5/2", "rev-vdW-DF2": [0.65, 0.65, 8.6, 9.6, 10.3], "r²SCAN+rVV10": [0.78, 0.78, 7.3, 8.5, 9.4], "optB88-vdW": [0.66, 0.66, 8.5, 9.6, 10.2], "RPBE": [0.26, 0.26, 12.8, 13.1, 13.1], "log10_prefactor": 15.4}]}]}, "competing_reactions": {"fastest_steps_of_each_reactant_and_ligand": {"RuCp2*": [{"step": "RuCp2* → Ru(cyclo[CCHCHCHCH])(Cp)* + H*", "values": "as above"}, {"step": "RuCp2* + O* → Ru(cyclo[CCHCHCHCH])(Cp)* + OH*", "rev-vdW-DF2": [-2.41, 1.05, 3.1, 4.8, 6.0], "r²SCAN+rVV10": [-2.58, 1.08, 2.8, 4.5, 5.7], "optB88-vdW": [-2.37, 1.12, 2.4, 4.2, 5.5], "RPBE": [-1.64, 1.25, 1.0, 3.0, 4.5], "bonds_at_the_saddle": "C–H 1.44 Å, H–O 1.28 Å", "log10_prefactor": 14.0}, {"step": "RuCp2* → RuCp2(g)", "rev-vdW-DF2": [1.32, 1.32, 2.4, 4.8, 6.4], "r²SCAN+rVV10": [1.63, 1.63, -0.9, 2.1, 4.1], "optB88-vdW": [1.25, 1.25, 3.2, 5.4, 7.0], "RPBE": [-0.31, 0.0, 13.0, 13.1, 13.1], "log10_prefactor": 16.4}], "(Cp)*": [{"step": "(Cp)* → cyclo[CCHCHCHCH]* + H*", "values": "as above"}, {"step": "(Cp)* → CHCHCHCHCH*", "rev-vdW-DF2": [-0.06, 0.56, 7.4, 8.4, 9.1], "r²SCAN+rVV10": [-0.18, 0.58, 7.2, 8.2, 8.9], "optB88-vdW": [0.01, 0.6, 7.0, 8.1, 8.8], "RPBE": [-0.07, 0.58, 7.2, 8.2, 9.0], "bonds_at_the_saddle": "C–C 1.94 Å", "log10_prefactor": 13.3}, {"step": "(Cp)* + O* → cyclo[CCHCHCHCH]* + OH*", "rev-vdW-DF2": [0.6, 1.48, -1.7, 0.9, 2.7], "r²SCAN+rVV10": [0.57, 1.55, -2.4, 0.3, 2.3], "optB88-vdW": [0.61, 1.45, -1.4, 1.2, 3.0], "RPBE": [0.64, 1.44, -1.3, 1.3, 3.1], "bonds_at_the_saddle": "C–H 1.45 Å, H–O 1.19 Å", "log10_prefactor": 13.9}]}, "the_precursor_alone": {"about": "One dose and purge of the precursor on the clean face at 400 °C, in rev-vdW-DF2's simulation.", "gases_given_off_less_taken_up_per_nm2": {"H2(g)": 4.5, "RuCp2(g)": -1.8}, "left_on_each_nm2": {"CCHCHC*": 4.4, "C2*": 0.072}, "one_of_its_routes": "RuCp2(g) → Ru(s) + 5/2 CCHCHC* + 5/2 H2(g)", "steps": [{"step": "RuCp2(g) → RuCp2*", "values": "as above"}, {"step": "RuCp2* → Ru(cyclo[CCHCHCHCH])(Cp)* + H*", "values": "as above"}, {"step": "Ru(cyclo[CCHCHCHCH])(Cp)* → Ru(Cp)* + cyclo[CCHCHCHCH]*", "values": "as above"}, {"step": "Ru(Cp)* → Ru* + (Cp)*", "values": "as above"}, {"step": "(Cp)* → cyclo[CCHCHCHCH]* + H*", "values": "as above"}, {"step": "cyclo[CCHCHCHCH]* → CHCHCHCCH*", "times": "2", "values": "as above"}, {"step": "CHCHCHCCH* → CHCCHCHC* + H*", "times": "2", "values": "as above"}, {"step": "CHCCHCHC* → CCHCHC* + CH*", "times": "2", "values": "as above"}, {"step": "CH* → C* + H*", "values": "as above"}, {"step": "CH* + C* → CHC*", "values": "as above"}, {"step": "2 CHC* → CCHCHC*", "times": "1/2", "values": "as above"}, {"step": "2 H* → H2*, with no saddle by assumption", "times": "5/2", "values": "as above"}, {"step": "H2* → H2(g)", "times": "5/2", "values": "as above"}, {"step": "Ru* → Ru(s)", "values": "as above"}]}, "by_thermodynamics": {"about": "Each reactant's most favourable overall reaction by itself or with the film, whatever its rate, among the calculated solids and this network's gases, by rev-vdW-DF2's free energy at 300 °C.", "RuCp2": {"reaction": "RuCp2(g) → Ru(s) + 15/2 C(s) + 5/2 CH4(g)", "electronic energy, and free energy at 200, 300 and 400 °C with each gas at 1 bar, in eV": {"rev-vdW-DF2": [-4.56, -5.42, -5.58, -5.74], "r²SCAN+rVV10": [-4.64, -5.5, -5.66, -5.82], "optB88-vdW": [-4.73, -5.59, -5.76, -5.91], "RPBE": [-3.37, -4.23, -4.39, -4.54]}, "agreement": "The functionals agree on the sign at 300 °C, where they differ by up to 1.37 eV, or 26% of its mean size."}, "O3": {"reaction": "3/2 Ru(s) + O3(g) → 3/2 RuO2(s)", "electronic energy, and free energy at 200, 300 and 400 °C with each gas at 1 bar, in eV": {"rev-vdW-DF2": [-6.59, -5.51, -5.3, -5.09], "r²SCAN+rVV10": [-7.4, -6.32, -6.11, -5.9], "optB88-vdW": [-7.05, -5.96, -5.75, -5.54], "RPBE": [-5.23, -4.15, -3.94, -3.73]}, "agreement": "The functionals agree on the sign at 300 °C, where they differ by up to 2.17 eV, or 41% of its mean size."}}, "decomposition_in_the_gas": {"method": "Single points in Gaussian bases in our DFT code, on PBE0-D3(BJ) structures, for the single steps that a search with the learned potential OrbMol-v2 found likeliest. Saddles have transition-state theory's rates, and bonds that break without one a ceiling, from rejoining at every collision. The rates are for 10 Pa of the vapour in 100 Pa of N2, and are forward ones alone, so less is lost where the products rejoin. Surfaces, chains and routes of several steps aren't counted, and can be far faster. Against 5 measured rates of silanes' and aluminium alkyls' eliminations at high pressure, the rates were off by a mean factor of 18.1 in ωB97M-V, 19.8 in PBE0-D3(BJ) and 86.0 in r²SCAN-D4. As free-energy barriers, in ωB97M-V, 8 differences between them of over 0.2 eV (0.68 on average) were 29% off, and 100% had the right sign. So ωB97M-V missed our pass mark (tenfold, with differences under 50% off and 85% right in sign). No transition metal's rate was checked, nor the slowing at low pressure. These rates aren't in the simulation.", "RuCp2": {"fastest_at_400_°C": "RuCp2 → Ru(cyclo[CCHCHCHCH])Cp + H", "log10 of a ceiling on the calculated channels' forward rate per second at 200, 300 and 400 °C": {"ωB97M-V": [-35.8, -26.4, -19.7], "PBE0-D3(BJ)": [-33.4, -24.4, -18.0], "r²SCAN-D4": [-32.1, -23.3, -17.1], "ωB97M(2)": [-35.1, -25.8, -19.2], "CCSD(T)": [-34.8, -25.5, -19.0]}}, "O3": {"fastest_at_400_°C": "O3 → O2 + O", "log10 of a ceiling on the calculated channels' forward rate per second at 200, 300 and 400 °C": {"ωB97M-V": [0.5, 1.8, 2.7], "PBE0-D3(BJ)": [0.5, 1.8, 2.7], "r²SCAN-D4": [-1.4, 0.2, 1.4], "ωB97M(2)": [0.3, 1.6, 2.5], "CCSD(T)": [-1.6, 0.1, 1.3]}}}}, "simulated_growth": {"about": "Simulated every 25 °C. Growth is the metal's atoms a nm² in the last cycle, and counts from 0.15. It's unlimited, as in chemical vapour deposition, if it's over 30 or if a dose of the precursor by itself still deposits over a quarter as much after 200 to 1,900 s of it, on the shared steps, which lack any traps or routes that this cycle's add. That deposit may then still be changing, by tenfold or more. What one reactant deposits otherwise is named at about that share, and etching is a net loss of the metal. Such rates assume an endless supply of gas. Self-limited growth needn't be saturated, since the cycle may clear the residues that stop a reactant by itself. A window is where growth is self-limited, the metal's share of the deposit is within 9 at.% of the film's, the precursor doesn't go on depositing with its residues, and no foreign solid is named. One is named only if it's favoured at the end of every dose (in unlimited growth, of the precursor's), among the elements and the incomplete set of compounds, nearly all binary, that were calculated. The face also has to hold over one atom a nm² of each of its foreign elements, even if only in whole ligands, so a solid may be favoured within a window too. Of several, the one that gains most for each of its atoms is named, though another may be more stable. Wherever growth passed those tests as self-limited, up to five cycles were also run with the precursor's dose 100 times as long, and likewise with that of any co-reactant with Al or Zn. The precursor's part of a deposit is its metal, and that co-reactant's is all the rest. Unless that part was then under 4.5 atoms a nm², or under 7.5 times the usual growth, whole runs followed with the dose 10 and 100 times as long, and one that swings gives its mean. A rise from one length to the next is steep if each usual dose's length adds over 0.15 atoms a nm², and over a quarter of the usual growth. Growth doesn't count as self-limited where that part passes 45 atoms a nm² (80 for the precursor on a metal, with a co-reactant of Si or B, or with one of Al or Zn where the precursor alone deposits under 0.15) with or after a steep rise, even if it then levels off. Where the hundredfold dose gave under 45, but over 13.5 and over 22.5 times the usual growth, a dose 1,000 times as long was run too, which counts only if its own rise is steep. All those runs start from the clean face, which a longer dose can poison sooner, so a rise can be missed. The amounts are given up to 400 °C, and not for the further runs. All four functionals put every checked deposition from a halide, a carbonyl or RuO4 too far uphill, by about half of its enthalpy's mean size, so a lack of growth, or etching, may be false even where they agree.", "doubt": "The precursor's carbon has no sink in the model's main runs, so any that stays shuts the face, and limits the growth by assumption. A lack of deposition by the precursor alone, or a window's upper end, is therefore no sign that it's stable. In the other limit, if its carbon can also become graphite with no barrier, which may be too easy, the precursor alone first goes on depositing at 325 °C in rev-vdW-DF2. Only bare C atoms and chains become graphite, so any other fragments can jam the face, and delay that by over 100 K. RuO3 leaves as fast as its vapour pressure in the model allows at 650 °C in r²SCAN+rVV10. That rate is an upper bound, and the pressure can be several powers of ten off, so any etching, onset or end of growth there is unsure. Up to 400 °C the film is etched as RuO4 in only some functionals (325 to 400 °C in RPBE), so that may be their error. Near or below the simulated amounts of O*, DFT's layers rebuild the face or react, so their saturation is unsure, and a real face may go on reacting. Whether rev-vdW-DF2 has a window rests on which adsorbates are assumed to crowd each other.", "rev-vdW-DF2": {"outcomes": {"50 to 150 °C": "no growth of Ru, with solid RuO2 favoured", "175 °C": "self-limited growth, with solid RuO2 favoured", "200 to 225 °C": "self-limited growth", "250 to 275 °C": "no growth of Ru, with solid RuO2 favoured", "300 to 625 °C": "self-limited growth", "650 °C": "etching"}, "°C": [100, 150, 200, 250, 300, 350, 400], "Ru in a cycle": [0, 0, 1.2, 0, 2.1, 2.2, 2.6], "Ru from the precursor alone, with no sink for its carbon": [0, 0, 0, 0, 0, 0, 0], "Ru from the precursor alone, if its residues can form solids, and its carbon graphite, with no barrier": [0, 0, 0, 0, 0.011, 2.7, 3.6], "C left in broken ligands by its first dose": [16, 17, 17, 18, 18, 18, 18], "at_150_°C_where_the_cycles_give_no_growth": {"left_on_each_nm2": {"O*": 15, "CCHCHC*": 3.3, "RuO(Cp)*": 0.59}, "most_limiting_step": "The face is still slowly filling with C, of which the doses remove less than they bring."}}, "r²SCAN+rVV10": {"outcomes": {"50 to 175 °C": "no growth of Ru, with solid RuO2 favoured", "200 °C": "self-limited growth, with solid RuO2 favoured", "225 to 275 °C": "self-limited growth", "300 °C": "no growth of Ru, with solid RuO2 favoured", "325 to 650 °C": "self-limited growth"}, "°C": [100, 150, 200, 250, 300, 350, 400], "Ru in a cycle": [0, 0, 0.73, 1.9, 0, 2.1, 2.3], "Ru from the precursor alone, with no sink for its carbon": [0, 0, 0, 0, 0, 0, 0], "Ru from the precursor alone, if its residues can form solids, and its carbon graphite, with no barrier": [0, 0, 0, 0, 0, 0.19, 2.9], "C left in broken ligands by its first dose": [16, 17, 17, 17, 18, 18, 18], "at_175_°C_where_the_cycles_give_no_growth": {"left_on_each_nm2": {"O*": 15, "CCHCHC*": 4.1, "RuO(Cp)*": 0.18}, "most_limiting_step": "The face is still slowly filling with C, of which the doses remove less than they bring."}}, "optB88-vdW": {"outcomes": {"50 to 175 °C": "no growth of Ru, with solid RuO2 favoured", "200 °C": "self-limited growth", "225 to 275 °C": "no growth of Ru, with solid RuO2 favoured", "300 to 600 °C": "self-limited growth", "625 °C": "no growth of Ru", "650 °C": "etching"}, "°C": [100, 150, 200, 250, 300, 350, 400], "Ru in a cycle": [0, 0, 0.66, 0, 2.1, 2.3, 2.6], "Ru from the precursor alone, with no sink for its carbon": [0, 0, 0, 0, 0, 0, 0], "Ru from the precursor alone, if its residues can form solids, and its carbon graphite, with no barrier": [0, 0, 0, 0, 0, 2.7, 5.4], "C left in broken ligands by its first dose": [16, 16, 18, 18, 18, 18, 18], "at_175_°C_where_the_cycles_give_no_growth": {"left_on_each_nm2": {"O*": 14, "CCHCHC*": 3.8, "RuO(Cp)*": 0.3}, "most_limiting_step": "Ru(Cp)* → Ru* + (Cp)*, in the dose and purge of RuCp2. Its barrier on the bare face is 0.83 eV. Made ten times faster both ways, it raises the growth a few cycles later from 0.004 to 0.033, the most of 3 tried that pile up no residue. Over the last 20 of 200 more cycles the mean growth is 0.037 with that haste, and 0.002 without. It makes a bare adatom, which real growth may not need."}}, "RPBE": {"outcomes": {"50 to 250 °C": "no growth of Ru, with solid RuO2 favoured", "275 to 650 °C": "etching"}, "°C": [100, 150, 200, 250, 300, 350, 400], "Ru in a cycle": [0, 0, 0, -0.0056, -0.25, -0.36, -0.5], "Ru from the precursor alone, with no sink for its carbon": [0, 0, 0, 0, 0, 0, 0], "Ru from the precursor alone, if its residues can form solids, and its carbon graphite, with no barrier": [0, 0, 0, 0, 0, 0, 0], "C left in broken ligands by its first dose": [0, 0, 0, 0, 0, 0, 0], "at_250_°C_where_the_cycles_give_no_growth": {"left_on_each_nm2": {"O*": 10}}}, "rev-vdW-DF2, if every adsorbate crowds every other": {"50 to 125 °C": "no growth of Ru, with solid RuO2 favoured", "150 to 400 °C": "no growth of Ru, with solid C favoured", "425 to 475 °C": "self-limited growth, with solid C favoured", "500 °C": "etching, with solid RuO2 favoured", "525 to 650 °C": "etching"}}, "one_simulated_cycle": {"about": "Cycle 3 of rev-vdW-DF2's simulation at 325 °C, on each nm². Only the largest amounts are given.", "doses": [{"dose": "RuCp2", "gases_given_off_less_taken_up": {"H2(g)": 5.3, "CO2(g)": 2.2, "RuCp2(g)": -2.1, "CO(g)": 1.3, "H2O(g)": 0.85}, "left_after_its_purge": {"O*": 6.1, "CCHCHC*": 4.3, "C*": 0.13}}, {"dose": "O3", "gases_given_off_less_taken_up": {"O2(g)": 23000000, "O3(g)": -16000000, "CO2(g)": 17, "H2O(g)": 4.3}, "left_after_its_purge": {"O*": 13}}]}, "simulated_window_up_to_400_°C": {"rev-vdW-DF2": "200 to 225 and 300 to 400 °C", "r²SCAN+rVV10": "225 to 275 and 325 to 400 °C", "optB88-vdW": "200 and 300 to 400 °C", "RPBE": "none", "agreement": "The functionals disagree on whether there is one.", "rev-vdW-DF2, if every adsorbate crowds every other": "none", "what the precursor's own deposition leaves of each window if its carbon can also become graphite with no barrier": {"rev-vdW-DF2": "200 to 225 and 300 °C", "r²SCAN+rVV10": "225 to 275 and 325 to 350 °C", "optB88-vdW": "200 and 300 °C"}, "caveat": "Within rev-vdW-DF2's window, a long dose of the precursor by itself favours solid C. It might go on decomposing on that solid, which the model can't show, so a real window may end far lower.", "solids_within_a_cycle": "At 325 °C rev-vdW-DF2 favours solid C after RuCp2, by 0.74 eV an atom; and RuO2 after O3, by 0.69 eV an atom. The model keeps such atoms on top, for another dose to remove, so a real film may be less pure, or that solid.", "self-limited growth, without the window's other conditions": {"rev-vdW-DF2": "175 to 225 and 300 to 400 °C", "r²SCAN+rVV10": "200 to 275 and 325 to 400 °C", "optB88-vdW": "200 and 300 to 400 °C", "RPBE": "none"}}}